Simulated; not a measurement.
{"series": "Ti(N(CH3)2)(Cp)* → Ti(N(CH3)2)* + (Cp)* (Cp is cyclopentadienyl, C5H5), on the clean faces of conductors", "what_changes": "the face", "about": "These values are gathered from the members' own records, and the series may have further members that aren't given here. A pair of members is compared in the methods that have both. The methods disagree on it if two put it in opposite orders, each by more than any stated margin, and it's otherwise too close to tell if one is within that margin. Signs are counted likewise. A percentage is null where the mean size is within the margin. Agreement between methods doesn't show that they're right.", "quantities": [{"quantity": "the reaction's energy, in eV", "methods_and_checks": ["Plane-wave PAW DFT. rev-vdW-DF2 made the structures and vibrations, from starts that learned potentials proposed, and r²SCAN+rVV10, optB88-vdW and RPBE are single points on those structures. optB88-vdW is close kin to rev-vdW-DF2, so their agreement shows little, and RPBE has no dispersion, so it binds large fragments too weakly. A star marks what is adsorbed. Each fragment is alone in its cell on a clean face, where a film that grows is crowded and rough. Energies are electronic, with no zero-point energy unless they say so. Against 9 binding energies of H, O and small molecules on Ru, Rh and Ir, derived from measurements, the mean absolute error was 0.33 eV (29% of the mean size) in rev-vdW-DF2, 0.49 (43%) in r²SCAN+rVV10, 0.33 (29%) in optB88-vdW and 0.29 (25%) in RPBE. In rev-vdW-DF2, all of them were too strong. RPBE's error is mostly that of NH₃ and two alkanes, which it binds too weakly or not at all. In rev-vdW-DF2, 7 differences between them of over 0.2 eV (0.61 on average) were 25% off, and 100% had the right sign. So rev-vdW-DF2 missed our pass mark (0.2 eV and 25%, with differences under 50% off and 85% right in sign). Trends between faces are barely tested. No measured case had a halogen, a precursor or a large ligand, or was on Mo or a compound. In all 26 whole reactions that were checked against tabulated enthalpies (of metal halides, carbonyls and RuO₄), all four methods put the way from the gaseous precursor to the film too far uphill, by a mean 1.6 to 1.9 eV a molecule (47% to 57% of the mean size). Their spread doesn't show this error, and how it's shared among the steps is unknown."], "members": [{"member": "Al₃Ti(110)", "note": "Ti(N(CH3)2)* had the program's warning on its electronic state: unconfirmed state.", "rev-vdW-DF2": 1.56, "r²SCAN+rVV10": 1.51, "optB88-vdW": 1.54, "RPBE": 1.36}, {"member": "C49-TiSi₂(021)", "rev-vdW-DF2": 0.87, "r²SCAN+rVV10": 0.94, "optB88-vdW": 0.85, "RPBE": 0.5}, {"member": "C54-TiSi₂(111)", "note": "(Cp)* moves an atom of the slab by 1.39 Å, so it doesn't simply lie on the face as that was cut.", "rev-vdW-DF2": 1.0, "r²SCAN+rVV10": 1.09, "optB88-vdW": 0.95, "RPBE": 0.57}, {"member": "C54-TiSi₂(131)", "rev-vdW-DF2": 0.88, "r²SCAN+rVV10": 1.03, "optB88-vdW": 0.93, "RPBE": 0.93}, {"member": "TiN(100)", "rev-vdW-DF2": 2.09, "r²SCAN+rVV10": 2.02, "optB88-vdW": 2.03, "RPBE": 2.19}, {"member": "TiSi(210)", "rev-vdW-DF2": 1.4, "r²SCAN+rVV10": 1.48, "optB88-vdW": 1.38, "RPBE": 1.35}, {"member": "γ-TiAl(110)", "note": "Ti(N(CH3)2)(Cp)* has a moment, but r²SCAN+rVV10 would make the whole slab a magnet. So that method ran without spin, and its energy includes rev-vdW-DF2's change with spin, of -0.02 eV. Ti(N(CH3)2)(Cp)* has a moment in RPBE that differs from rev-vdW-DF2's by over 2 μB, so that energy may include the slab's own magnetism. Ti(N(CH3)2)* has a moment, but r²SCAN+rVV10 would make the whole slab a magnet. So that method ran without spin, and its energy includes rev-vdW-DF2's change with spin, of -0.01 eV.", "rev-vdW-DF2": 1.64, "r²SCAN+rVV10": 1.83, "optB88-vdW": 1.64, "RPBE": 1.5}], "agreement": {"margin": 0.05, "all methods but RPBE": {"on_each_member's_sign": {"agree": 7, "disagree": 0}, "on_each_pair's_order": {"agree": 18, "disagree": 0, "too_close_to_tell": 3}}, "all methods": {"on_each_member's_sign": {"agree": 7, "disagree": 0}, "on_each_pair's_order": {"agree": 18, "disagree": 1, "too_close_to_tell": 2}}, "r²SCAN+rVV10 against rev-vdW-DF2": {"on_each_member's_sign": {"agree": 7, "disagree": 0}, "on_each_pair's_order": {"agree": 19, "disagree": 0, "too_close_to_tell": 2}, "mean_difference": 0.0657, "mean_absolute_difference_as_percent_of_the_mean_size": 7.4, "mean_absolute_difference_in_changes_between_members_as_percent_of_their_mean_size": 20.9}, "optB88-vdW against rev-vdW-DF2": {"on_each_member's_sign": {"agree": 7, "disagree": 0}, "on_each_pair's_order": {"agree": 19, "disagree": 0, "too_close_to_tell": 2}, "mean_difference": -0.0171, "mean_absolute_difference_as_percent_of_the_mean_size": 2.3, "mean_absolute_difference_in_changes_between_members_as_percent_of_their_mean_size": 7.5}, "RPBE against rev-vdW-DF2": {"on_each_member's_sign": {"agree": 7, "disagree": 0}, "on_each_pair's_order": {"agree": 18, "disagree": 1, "too_close_to_tell": 2}, "mean_difference": -0.149, "mean_absolute_difference_as_percent_of_the_mean_size": 14.2, "mean_absolute_difference_in_changes_between_members_as_percent_of_their_mean_size": 44.9}}}, {"quantity": "the barrier, as the rise from the reactants to the highest of them, the top and the products, in eV", "methods_and_checks": ["Plane-wave PAW DFT. rev-vdW-DF2 made the structures and vibrations, from starts that learned potentials proposed, and r²SCAN+rVV10, optB88-vdW and RPBE are single points on those structures. optB88-vdW is close kin to rev-vdW-DF2, so their agreement shows little, and RPBE has no dispersion, so it binds large fragments too weakly. A star marks what is adsorbed. Each fragment is alone in its cell on a clean face, where a film that grows is crowded and rough. Energies are electronic, with no zero-point energy unless they say so. Against 15 barriers of small molecules on Ru, Rh, Ir and NiAl, derived from measurements (three are those of functionals that match molecular beams, one of them RPBE), the mean absolute error was 0.41 eV (46% of the mean size) in rev-vdW-DF2, 0.50 (55%) in r²SCAN+rVV10, 0.35 (39%) in optB88-vdW and 0.16 (18%) in RPBE. On average rev-vdW-DF2 put the 7 from the gas 0.56 eV (77%) too low, the 5 splittings on the surface 0.29 eV (31%) too low and the 3 recombinations 0.28 eV (22%) too high. In rev-vdW-DF2, 29 differences between them of over 0.2 eV (0.87 on average) were 58% off, and 86% had the right sign. So rev-vdW-DF2 missed our pass mark (0.2 eV and 25%, with differences under 50% off and 85% right in sign). RPBE met it. Trends between faces are barely tested. No measured case had a halogen, a precursor or a large ligand, or was on Mo or a silicide. In all 26 whole reactions that were checked against tabulated enthalpies (of metal halides, carbonyls and RuO₄), all four methods put the way from the gaseous precursor to the film too far uphill, by a mean 1.6 to 1.9 eV a molecule (47% to 57% of the mean size). Their spread doesn't show this error, and how it's shared among the steps is unknown."], "members": [{"member": "Al₃Ti(110)", "note": "Ti(N(CH3)2)* had the program's warning on its electronic state: unconfirmed state. The top had the program's warning on its electronic state: unconfirmed state.", "rev-vdW-DF2": 2.28, "r²SCAN+rVV10": 2.38, "optB88-vdW": 2.22, "RPBE": 2.12}, {"member": "C49-TiSi₂(021)", "rev-vdW-DF2": 1.49, "r²SCAN+rVV10": 1.64, "optB88-vdW": 1.47, "RPBE": 1.19}, {"member": "C54-TiSi₂(111)", "note": "On the lowest proposed path DFT found no saddle, and its products relaxed straight back to the reactants. The path may rise further, so the barrier is a lower bound for it. (Cp)* moves an atom of the slab by 1.39 Å, so it doesn't simply lie on the face as that was cut.", "rev-vdW-DF2": 1.77, "r²SCAN+rVV10": 1.96, "optB88-vdW": 1.69, "RPBE": 1.79}, {"member": "C54-TiSi₂(131)", "note": "The saddle's mode hardly changes the reacting Ti–C distance, so it's mainly another motion, such as a turn, a slide or an approach to the slab. ", "rev-vdW-DF2": 2.15, "r²SCAN+rVV10": 2.27, "optB88-vdW": 2.13, "RPBE": 1.97}, {"member": "TiN(100)", "rev-vdW-DF2": 2.61, "r²SCAN+rVV10": 2.59, "optB88-vdW": 2.54, "RPBE": 2.75}, {"member": "TiSi(210)", "rev-vdW-DF2": 2.16, "r²SCAN+rVV10": 2.27, "optB88-vdW": 2.11, "RPBE": 2.14}, {"member": "γ-TiAl(110)", "note": "Ti(N(CH3)2)(Cp)* has a moment, but r²SCAN+rVV10 would make the whole slab a magnet. So that method ran without spin, and its energy includes rev-vdW-DF2's change with spin, of -0.02 eV. Ti(N(CH3)2)(Cp)* has a moment in RPBE that differs from rev-vdW-DF2's by over 2 μB, so that energy may include the slab's own magnetism. Ti(N(CH3)2)* has a moment, but r²SCAN+rVV10 would make the whole slab a magnet. So that method ran without spin, and its energy includes rev-vdW-DF2's change with spin, of -0.01 eV. The top has a moment, but r²SCAN+rVV10 would make the whole slab a magnet. So that method ran without spin, and its energy includes rev-vdW-DF2's change with spin, of -0.03 eV. The top has a moment in RPBE that differs from rev-vdW-DF2's by over 2 μB, so that energy may include the slab's own magnetism.", "rev-vdW-DF2": 2.07, "r²SCAN+rVV10": 2.35, "optB88-vdW": 2.02, "RPBE": 1.95}], "agreement": {"margin": 0.05, "all methods but RPBE": {"on_each_member's_sign": {"agree": 7, "disagree": 0}, "on_each_pair's_order": {"agree": 17, "disagree": 2, "too_close_to_tell": 2}}, "all methods": {"on_each_member's_sign": {"agree": 7, "disagree": 0}, "on_each_pair's_order": {"agree": 16, "disagree": 2, "too_close_to_tell": 3}}, "r²SCAN+rVV10 against rev-vdW-DF2": {"on_each_member's_sign": {"agree": 7, "disagree": 0}, "on_each_pair's_order": {"agree": 17, "disagree": 2, "too_close_to_tell": 2}, "mean_difference": 0.133, "mean_absolute_difference_as_percent_of_the_mean_size": 6.7, "mean_absolute_difference_in_changes_between_members_as_percent_of_their_mean_size": 25.1}, "optB88-vdW against rev-vdW-DF2": {"on_each_member's_sign": {"agree": 7, "disagree": 0}, "on_each_pair's_order": {"agree": 20, "disagree": 0, "too_close_to_tell": 1}, "mean_difference": -0.05, "mean_absolute_difference_as_percent_of_the_mean_size": 2.4, "mean_absolute_difference_in_changes_between_members_as_percent_of_their_mean_size": 6.5}, "RPBE against rev-vdW-DF2": {"on_each_member's_sign": {"agree": 7, "disagree": 0}, "on_each_pair's_order": {"agree": 18, "disagree": 0, "too_close_to_tell": 3}, "mean_difference": -0.0886, "mean_absolute_difference_as_percent_of_the_mean_size": 6.5, "mean_absolute_difference_in_changes_between_members_as_percent_of_their_mean_size": 41.6}}}]}